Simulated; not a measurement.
{"material": "amorphous Ti₆₅Zr₂₇Si₈ oxide", "family": "amorphous high-κ oxides", "design": {"base": "Ti", "second": "Zr", "second_percent": 27, "third": "Si", "third_percent": 8, "fourth": null, "fourth_percent": 0, "nitrogen": 0}, "nominal_atomic_percent": {"O": 66.67, "Si": 2.67, "Ti": 21.67, "Zr": 9.0}, "method": "One cell of this glass, which learned potentials quenched from the melt and DFT then relaxed. One cell's values scatter about the glass's. Springs kept the hot anions from pairing. So fast a quench leaves more disorder than a real glass has, and the composition may really crystallise or unmix. VASP then calculated the cells in r²SCAN+rVV10 at one k-point, without spin. A learned potential proposes how the ions follow a strain or a field, and directions in which it slides are pinned. That can leave one cell's modulus a fifth too high. The moduli are Voigt's averages, an upper bound. Neighbours are counted within 1.32 times the cation's usual distance to its three nearest anions, and their means are over the cations. The mean bond length averages each kind of bond's median. The formation energy is from the elements' crystals and molecules, with no correction. The electrons' responses are plain r²SCAN's. The spectrum is of independent electrons on a finer mesh, with the empty bands raised by HSE06's shift. Tauc's line is fitted where α is 30,000 to 200,000 per cm, and no gap is given where it ends well below the cells' lowest transitions. The index is at 633 nm, from ε∞ in a finite field, with that spectrum's dispersion.", "check_against_measurements": {"summary": "Against measurements on dense films and bulk glasses of oxides and oxynitrides, this method's mean error, and its root-mean-square error in a change, were: density 1% low and 5% (45 cases); Young's modulus 18% low and 21% (29 cases); index 1% high and 3% (34 cases); dielectric constant κ 3% low and 37% (76 cases); Tauc gap 13% low and 23% (31 cases, and 1 with no value). Over amorphous materials of all sorts, they were 1% high and 2% for 50 bond lengths, and 1% high and 13% for 53 coordination numbers. No formation energy or thermal conductivity was compared.", "properties": {"density": {"bar": "met", "least_change_taken_as_resolved": "12%"}, "Young's modulus": {"bar": "missed, with an error in a change of 21% (23% among films), against a bar of 11% and 64% for predicting no change", "least_change_taken_as_resolved": "26%"}, "refractive index": {"bar": "missed, with an error in a change of 4.1% among films, against a bar of 3.5% and 19% for predicting no change", "least_change_taken_as_resolved": "7%"}, "dielectric constant κ": {"bar": "missed, with an error in a change of 37% (45% among films), against a bar of 15% and 90% for predicting no change", "least_change_taken_as_resolved": "57%"}, "Tauc gap": {"bar": "missed, with an error in a change of 23%, against a bar of 9% and 39% for predicting no change", "least_change_taken_as_resolved": "26%"}, "mean bond length": {"bar": "missed, with an error in a change of 2.7% among films, against a bar of 2% and 22% for predicting no change", "least_change_taken_as_resolved": "4%"}, "mean coordination number": {"bar": "missed, with an error in a change of 13% (15% among films), against a bar of 10% and 69% for predicting no change", "least_change_taken_as_resolved": "17%"}}}, "atoms_in_the_cell": {"O": 68, "Si": 3, "Ti": 22, "Zr": 9}, "density_g_per_cm3": 4.276, "youngs_modulus_gpa": 129.975, "mean_coordination": 5.882, "mean_bond_length_angstrom": 1.987, "formation_energy_ev_per_atom": -3.351, "static_dielectric_constant": 26.044, "refractive_index": 2.302, "tauc_gap_ev": 4.027, "bulk_modulus_gpa": 114.902, "shear_modulus_gpa": 49.553, "electronic_dielectric_constant": 5.017, "hse06_gap_between_levels_at_gamma_ev": 3.964, "failures": [], "structure_from_the_learned_potential": {"cubic_cell_side_angstrom": 10.579, "positions_angstrom": {"O": [[4.467, 2.875, 9.131], [0.287, 7.375, 10.039], [2.886, 8.621, 0.791], [9.695, 0.826, 6.924], [5.361, 1.904, 0.874], [8.195, 9.169, 5.513], [5.463, 8.288, 8.22], [2.074, 0.451, 6.746], [5.788, 4.908, 7.012], [0.28, 9.678, 8.51], [9.325, 4.671, 5.831], [8.186, 2.703, 7.325], [7.853, 9.66, 7.993], [2.754, 0.807, 10.508], [7.126, 6.878, 9.88], [6.121, 9.654, 3.595], [5.268, 2.822, 3.381], [3.442, 1.643, 4.988], [7.278, 10.226, 1.132], [4.68, 5.437, 4.677], [5.813, 10.332, 6.266], [2.648, 8.944, 8.809], [8.887, 0.798, 9.96], [0.205, 3.169, 7.414], [4.225, 10.53, 2.043], [5.504, 7.871, 5.392], [0.369, 9.409, 5.395], [9.843, 3.672, 3.564], [3.944, 0.484, 8.241], [9.623, 7.744, 7.611], [9.286, 5.578, 0.272], [1.621, 9.589, 3.08], [2.018, 3.927, 9.33], [1.799, 6.935, 2.652], [4.307, 8.034, 3.071], [7.075, 6.926, 6.958], [0.834, 1.474, 9.18], [8.931, 5.449, 8.289], [7.459, 4.743, 1.833], [8.871, 8.81, 10.141], [4.808, 5.487, 1.472], [10.357, 6.772, 5.059], [7.628, 6.936, 4.306], [7.873, 1.957, 4.421], [7.834, 3.201, 9.696], [2.563, 6.001, 0.425], [8.267, 2.265, 1.763], [10.184, 3.238, 10.097], [7.176, 4.512, 4.423], [4.115, 6.415, 8.991], [3.09, 3.16, 1.013], [9.273, 9.412, 2.971], [5.049, 7.68, 0.614], [5.907, 4.802, 9.59], [0.443, 9.811, 0.627], [2.314, 3.807, 3.888], [9.871, 6.758, 2.524], [0.768, 4.105, 1.493], [5.206, 2.386, 6.533], [3.654, 9.742, 5.042], [6.418, 1.176, 8.972], [0.327, 1.636, 1.475], [1.052, 5.659, 7.551], [0.428, 1.742, 4.546], [2.355, 1.371, 2.748], [6.975, 7.735, 2.037], [5.351, 9.866, 10.242], [2.74, 3.863, 6.795]], "Si": [[4.808, 8.886, 4.346], [1.501, 4.114, 7.775], [10.484, 8.963, 9.923]], "Ti": [[6.66, 8.831, 6.815], [4.307, 0.725, 6.429], [9.527, 2.227, 8.64], [8.64, 3.733, 0.551], [2.018, 0.13, 8.49], [4.732, 1.201, 9.85], [4.096, 8.274, 9.506], [7.739, 8.698, 3.765], [6.506, 6.279, 1.061], [10.021, 6.099, 6.89], [3.49, 6.987, 1.756], [7.379, 10.273, 9.66], [7.121, 3.049, 3.237], [5.671, 9.311, 1.518], [4.12, 1.988, 2.167], [5.934, 6.321, 8.386], [9.71, 9.601, 6.798], [6.217, 5.95, 5.367], [1.345, 2.547, 0.078], [2.35, 10.22, 1.428], [8.964, 6.787, 9.45], [1.019, 2.957, 3.052]], "Zr": [[6.334, 3.197, 8.14], [9.415, 2.603, 5.596], [3.921, 3.622, 5.269], [1.866, 0.33, 4.665], [0.357, 8.118, 3.662], [9.067, 5.487, 3.954], [3.923, 4.585, 10.26], [0.627, 6.036, 1.076], [9.27, 0.411, 1.403]]}}, "structure_relaxed_by_dft": {"cubic_cell_side_angstrom": 10.576, "positions_angstrom": {"O": [[4.473, 2.877, 9.153], [0.297, 7.377, 10.024], [2.904, 8.622, 0.803], [9.694, 0.822, 6.913], [5.352, 1.922, 0.894], [8.204, 9.156, 5.513], [5.466, 8.295, 8.229], [2.067, 0.444, 6.736], [5.826, 4.908, 7.045], [0.271, 9.678, 8.498], [9.242, 4.666, 5.829], [8.201, 2.697, 7.368], [7.856, 9.666, 7.993], [2.758, 0.813, 10.51], [7.136, 6.898, 9.866], [6.136, 9.687, 3.584], [5.251, 2.838, 3.4], [3.447, 1.643, 4.999], [7.262, 10.219, 1.126], [4.679, 5.468, 4.72], [5.815, 10.337, 6.263], [2.637, 8.946, 8.815], [8.879, 0.799, 9.956], [0.214, 3.169, 7.39], [4.231, 10.539, 2.042], [5.539, 7.893, 5.371], [0.361, 9.396, 5.386], [9.858, 3.662, 3.582], [3.94, 0.501, 8.239], [9.607, 7.731, 7.596], [9.292, 5.582, 0.249], [1.616, 9.573, 3.073], [2.015, 3.944, 9.32], [1.809, 6.925, 2.659], [4.369, 8.06, 3.026], [7.079, 6.937, 6.955], [0.849, 1.47, 9.152], [8.906, 5.434, 8.282], [7.495, 4.746, 1.847], [8.875, 8.813, 10.145], [4.817, 5.472, 1.497], [10.349, 6.738, 5.044], [7.635, 6.929, 4.299], [7.855, 1.972, 4.453], [7.775, 3.218, 9.78], [2.572, 6.008, 0.435], [8.291, 2.244, 1.789], [10.176, 3.235, 10.045], [7.145, 4.516, 4.396], [4.102, 6.401, 8.969], [3.049, 3.151, 1.015], [9.264, 9.425, 2.968], [5.045, 7.646, 0.594], [5.903, 4.832, 9.624], [0.447, 9.819, 0.62], [2.348, 3.781, 3.849], [9.861, 6.767, 2.51], [0.723, 4.112, 1.488], [5.209, 2.404, 6.548], [3.656, 9.732, 5.026], [6.409, 1.161, 8.994], [0.356, 1.638, 1.447], [1.036, 5.66, 7.523], [0.439, 1.736, 4.527], [2.363, 1.338, 2.756], [6.975, 7.731, 2.027], [5.317, 9.852, 10.249], [2.751, 3.864, 6.785]], "Si": [[4.827, 8.906, 4.33], [1.506, 4.117, 7.759], [10.489, 8.965, 9.916]], "Ti": [[6.666, 8.834, 6.82], [4.326, 0.753, 6.428], [9.541, 2.187, 8.623], [8.674, 3.729, 0.579], [2.021, 0.13, 8.474], [4.695, 1.195, 9.869], [4.083, 8.261, 9.508], [7.732, 8.696, 3.757], [6.515, 6.271, 1.042], [9.989, 6.07, 6.874], [3.497, 6.961, 1.772], [7.352, 10.267, 9.656], [7.109, 3.041, 3.242], [5.639, 9.292, 1.521], [4.105, 2.001, 2.186], [5.93, 6.321, 8.392], [9.704, 9.581, 6.793], [6.236, 5.964, 5.375], [1.338, 2.544, 0.061], [2.342, 10.221, 1.441], [8.964, 6.791, 9.426], [1.019, 2.936, 3.034]], "Zr": [[6.347, 3.208, 8.177], [9.426, 2.593, 5.596], [3.93, 3.627, 5.246], [1.872, 0.309, 4.669], [0.352, 8.104, 3.671], [9.052, 5.476, 3.934], [3.919, 4.59, 10.266], [0.622, 6.048, 1.07], [9.248, 0.394, 1.402]]}}, "run_times": ["melt and quench on the learned potential PET-MAD-S 1.6 (with VASP's single points, to correct its pressure), 6 runs (99 to 102 atoms): 3,174 to 4,929 s each on 4 vCPUs (AMD EPYC, Intel Xeon).", "r²SCAN+rVV10 relaxation in VASP, 6 runs (99 to 102 atoms): 316 to 6,006 s each on 16 vCPUs (AMD EPYC).", "r²SCAN response to a field in VASP, 4 runs (99 to 102 atoms): 1,410 to 2,364 s each on 16 vCPUs (AMD EPYC).", "r²SCAN+rVV10 force constants in VASP, 4 runs (99 to 102 atoms): 554 to 983 s each on 16 vCPUs (AMD EPYC).", "r²SCAN+rVV10 elastic constants in VASP, 5 runs (99 to 102 atoms): 1,183 to 3,051 s each on 16 vCPUs (AMD EPYC).", "HSE06 levels in VASP, 4 runs (99 to 102 atoms): 218 to 343 s each on 16 vCPUs (AMD EPYC).", "r²SCAN optical spectrum in VASP, 4 runs (99 to 102 atoms): 580 to 978 s each on 16 vCPUs (AMD EPYC, Intel Xeon).", "r²SCAN response to a field in VASP (again, by damped steps, as the Born charges had missed their sum rule) (102 atoms): 3,653 s on 16 vCPUs (AMD EPYC)."]}